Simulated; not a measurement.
{"material": "amorphous SiO₂/largely crystalline HfO₂ with an oxide layer of 50% La and 50% Mg", "family": "dipole layers between amorphous silica and largely crystalline hafnia", "design": {"dopant": "La", "codopant": "Mg", "share": 50}, "added_cations_1e14_per_cm2": {"La": 3.63, "Mg": 3.63}, "method": "Learned potentials made this structure. NEP89 quenched the two films, and PET-MAD relaxed them, and then, with every mass set to 25 u, melted the middle of the stack at 5000 K, held it at 3200 K for 4.5 ps, cooled it to 1400 K in 9 ps and then to 100 K, and relaxed it. r²SCAN at 500 eV (PAW, Γ point, dipole correction) then relaxed it for up to 12 steps, towards 0.12 eV/Å. Atoms tagged 0 stayed where the potentials put them, and those tagged 2 moved as one body. The undoped stacks' and crystalline oxides' values were calculated beforehand in the DFT code, with the same PAW files. A threshold shift is the vacuum step of a blank, which is the same stack with a layer of HfO₂, less this stack's.", "check_against_measurements": "This method missed its check: for six elements, differences between mean shifts were 0.32 V off, where 0.25 was allowed and predicting no change gives 0.44. That supports a large change's direction, and not its size. The other quantities are unchecked.", "limits": "There is no silicon channel, gate metal or fixed charge, and the layer was put at the interface by hand. The potentials have no explicit long-range electrostatics. PET-MAD's energies favour large dipoles more than r²SCAN's do, so it probably exaggerates differences between layers. The slab's free faces can set its gap. The melt's height is fixed by an assumed volume for each oxide, which the added thickness mostly repeats.", "note": "This is one small glass. Its step scatters from glass to glass by 0.6 to 1.2 V, depending on the layer, so only the mean of many is a prediction. A state's shares are as the DFT code divides it among the atoms, and another division would give other shares.", "zero_of_the_shifts": "The blank only adds HfO₂ to HfO₂, which should shift nothing, yet its vacuum step lies 0.26 ± 0.05 V from that of the stack with no layer, for an unknown cause. So the zero of these shifts is unsure by about that much, and those from the blank were mostly more negative than the measured ones.", "threshold_shift_of_all_cells_V": {"mean": -0.512, "standard_error": 0.077, "cells": 128, "mean_from_the_stack_with_no_layer": -0.247}, "r2SCAN": {"vacuum_step_hafnia_less_silica_eV": -2.953, "slab_gap_eV": 3.023, "highest_filled_state_shares": {"O": 0.94, "Si": 0.04, "Hf": 0.0, "La": 0.0, "Mg": 0.02}, "lowest_empty_state_shares": {"O": 0.4, "Si": 0.0, "Hf": 0.59, "La": 0.0, "Mg": 0.0}, "threshold_shift_V": 1.955, "largest_force_left_eV_per_angstrom": 0.112, "dopants": {"La": {"effective_coordination_number": 5.24, "oxygen_bond_angstrom": 2.43, "share_of_its_oxygens_on_Si": 0.52, "share_of_its_oxygens_on_Hf": 0.52}, "Mg": {"effective_coordination_number": 3.93, "oxygen_bond_angstrom": 1.971, "share_of_its_oxygens_on_Si": 0.44, "share_of_its_oxygens_on_Hf": 0.56}}, "Si_O_Si_bridges": 41, "oxygens_on_one_Si": 14, "O_O_bonds": 0}, "structure_from_the_learned_potentials": {"cell_angstrom": [10.5, 10.5, 29.0], "elements": "O O Si Si Si Si O Si O O O Si O O O O O O O O Si Si Si Si O O O O O O O Si O O O O O O Si O Si O O O Si Si Si Si O O Si Si Si O O O Si O O O O O O Si Si Si O O O O O O Hf O O O Hf O Hf O O Hf Hf O Hf O O O O Hf O Hf Hf O O O O O O O O O O O O O O O O Hf O O Hf Hf O Hf O O O O Hf Hf Hf O Hf Hf Hf Hf O O O O O O Hf O O O O Hf Hf O O Hf La La O O Mg O O O Mg O O O La La O Mg Mg O", "tags": "010000111110011101010010010000100010011011011011111011111011000100110000112111222221222122211122112221212111111212222112121212211211222112112121111111111111111111", "positions_angstrom": [[1.488, 1.186, 7.105], [3.618, 1.425, 10.141], [5.208, 3.607, 6.449], [2.001, 6.512, 8.67], [0.108, 1.765, 7.799], [2.524, 10.424, 6.879], [2.068, 2.664, 15.401], [10.11, 7.895, 11.751], [3.484, 2.862, 12.39], [3.669, 0.177, 12.484], [7.587, 10.462, 10.9], [10.142, 4.735, 8.099], [2.964, 9.984, 8.398], [9.159, 8.303, 12.98], [4.73, 9.599, 10.372], [1.154, 7.972, 12.26], [0.076, 7.246, 5.305], [2.69, 5.647, 12.454], [6.92, 10.474, 6.317], [5.841, 9.12, 12.867], [5.449, 0.636, 6.651], [6.545, 5.991, 6.59], [6.798, 3.795, 11.735], [3.738, 6.014, 6.314], [5.057, 3.62, 8.065], [6.565, 3.746, 10.139], [7.717, 6.801, 5.834], [5.443, 2.107, 5.972], [2.614, 6.814, 5.481], [1.752, 9.341, 5.947], [2.24, 7.045, 10.148], [5.653, 4.68, 9.128], [9.348, 0.839, 7.29], [1.266, 7.563, 7.674], [4.209, 0.263, 18.064], [9.539, 5.99, 7.278], [3.376, 6.123, 7.899], [3.74, 7.97, 12.15], [9.551, 4.802, 10.963], [9.103, 8.836, 6.42], [4.546, 9.375, 11.99], [0.172, 1.769, 9.42], [10.342, 3.314, 7.319], [9.392, 1.541, 11.795], [7.912, 0.952, 12.117], [9.23, 7.217, 6.234], [3.08, 1.464, 11.694], [1.684, 6.683, 16.051], [4.589, 5.391, 10.034], [9.183, 4.551, 9.406], [0.182, 2.087, 11.014], [4.172, 0.146, 9.276], [2.443, 7.096, 11.765], [8.256, 4.539, 11.938], [9.972, 6.304, 11.33], [0.21, 3.702, 11.313], [4.538, 6.862, 16.675], [7.96, 9.428, 8.514], [1.462, 1.378, 11.672], [9.724, 8.85, 10.473], [6.523, 4.466, 6.023], [3.907, 4.44, 5.886], [3.986, 0.092, 6.131], [8.113, 9.11, 10.104], [1.427, 7.761, 6.057], [8.323, 10.082, 7.088], [6.92, 2.267, 12.309], [5.704, 4.641, 12.574], [5.176, 6.732, 6.124], [1.083, 5.178, 8.71], [6.45, 5.825, 8.241], [5.37, 0.556, 8.271], [7.579, 1.664, 19.512], [7.506, 8.186, 18.252], [7.514, 4.19, 21.872], [2.386, 8.044, 19.655], [5.745, 3.919, 17.792], [9.272, 5.812, 19.774], [7.515, 7.971, 23.251], [0.52, 6.724, 21.67], [4.015, 4.196, 21.882], [5.766, 5.306, 22.156], [4.013, 7.974, 23.257], [10.44, 8.52, 18.677], [5.765, 0.062, 22.164], [0.515, 4.195, 21.882], [9.265, 1.425, 23.644], [7.225, 5.47, 17.946], [2.264, 1.43, 23.652], [4.015, 2.726, 23.275], [5.765, 1.427, 23.642], [0.655, 6.972, 19.477], [7.291, 6.716, 19.605], [2.197, 0.394, 19.98], [2.265, 9.122, 23.688], [2.265, 3.874, 23.695], [9.22, 2.97, 19.661], [4.309, 8.134, 17.682], [9.261, 3.87, 23.693], [0.518, 9.449, 21.872], [4.007, 1.476, 21.689], [4.344, 5.643, 17.833], [2.263, 6.679, 23.635], [3.332, 6.515, 15.664], [7.513, 1.472, 21.686], [9.342, 3.52, 15.912], [3.833, 3.063, 17.936], [5.693, 5.532, 20.056], [1.597, 6.16, 17.671], [7.945, 7.107, 16.312], [2.203, 2.871, 19.837], [4.003, 6.725, 21.671], [0.38, 2.178, 16.184], [0.517, 7.972, 23.256], [5.767, 9.118, 23.683], [2.265, 0.068, 22.169], [7.515, 9.445, 21.865], [2.384, 5.505, 20.007], [5.819, 0.288, 20.076], [4.013, 9.449, 21.872], [3.942, 1.638, 19.544], [0.515, 2.725, 23.276], [5.823, 9.583, 18.49], [9.266, 6.675, 23.624], [0.431, 1.762, 19.624], [9.265, 5.306, 22.156], [2.264, 5.312, 22.16], [4.042, 6.927, 19.626], [5.769, 2.724, 19.496], [5.768, 3.872, 23.694], [7.342, 0.336, 17.911], [0.447, 0.869, 17.783], [5.763, 6.678, 23.622], [0.517, 1.477, 21.689], [7.515, 2.723, 23.272], [9.796, 0.906, 15.248], [9.256, 0.396, 19.973], [9.264, 9.115, 23.682], [5.908, 6.995, 15.919], [9.065, 4.337, 18.003], [9.266, 0.062, 22.165], [8.663, 8.894, 16.037], [7.513, 6.718, 21.668], [2.358, 4.275, 18.408], [6.877, 7.117, 12.688], [7.531, 1.95, 15.355], [9.532, 6.004, 16.946], [7.597, 2.918, 17.739], [3.949, 4.527, 11.492], [5.66, 3.439, 15.891], [0.546, 3.517, 17.946], [1.38, 8.234, 16.033], [9.765, 5.256, 15.028], [5.659, 8.093, 19.911], [1.15, 5.534, 15.068], [7.351, 7.81, 10.631], [2.066, 9.573, 17.831], [3.362, 4.15, 14.383], [7.866, 0.387, 13.621], [9.014, 9.64, 17.908], [9.252, 9.684, 14.372], [8.187, 6.233, 14.575]]}, "structure_after_r2SCAN": {"cell_angstrom": [10.5, 10.5, 29.0], "elements": "O O Si Si Si Si O Si O O O Si O O O O O O O O Si Si Si Si O O O O O O O Si O O O O O O Si O Si O O O Si Si Si Si O O Si Si Si O O O Si O O O O O O Si Si Si O O O O O O Hf O O O Hf O Hf O O Hf Hf O Hf O O O O Hf O Hf Hf O O O O O O O O O O O O O O O O Hf O O Hf Hf O Hf O O O O Hf Hf Hf O Hf Hf Hf Hf O O O O O O Hf O O O O Hf Hf O O Hf La La O O Mg O O O Mg O O O La La O Mg Mg O", "tags": "010000111110011101010010010000100010011011011011111011111011000100110000112111222221222122211122112221212111111212222112121212211211222112112121111111111111111111", "positions_angstrom": [[1.488, 1.186, 7.105], [3.609, 1.421, 10.147], [5.208, 3.607, 6.449], [2.001, 6.512, 8.67], [0.108, 1.765, 7.799], [2.524, 10.424, 6.879], [1.684, 2.597, 15.322], [10.037, 7.83, 11.764], [3.419, 2.839, 12.378], [3.63, 0.171, 12.504], [7.518, 10.441, 10.828], [10.142, 4.735, 8.099], [2.964, 9.984, 8.398], [9.041, 8.14, 12.981], [4.685, 9.586, 10.383], [1.078, 7.925, 12.288], [0.076, 7.246, 5.305], [2.631, 5.621, 12.426], [6.92, 10.474, 6.317], [5.768, 9.078, 12.862], [5.449, 0.636, 6.651], [6.545, 5.991, 6.59], [6.789, 3.758, 11.701], [3.738, 6.014, 6.314], [5.057, 3.62, 8.065], [6.575, 3.715, 10.109], [7.717, 6.801, 5.834], [5.443, 2.107, 5.972], [2.614, 6.814, 5.481], [1.752, 9.341, 5.947], [2.213, 7.055, 10.149], [5.653, 4.68, 9.128], [9.348, 0.839, 7.29], [1.266, 7.563, 7.674], [3.78, 0.137, 17.948], [9.539, 5.99, 7.278], [3.376, 6.123, 7.899], [3.665, 7.959, 12.163], [9.542, 4.756, 10.947], [9.103, 8.836, 6.42], [4.477, 9.359, 11.99], [0.159, 1.746, 9.419], [10.342, 3.314, 7.319], [9.356, 1.481, 11.78], [7.866, 0.902, 12.045], [9.23, 7.217, 6.234], [3.037, 1.434, 11.678], [1.263, 6.589, 15.911], [4.64, 5.42, 10.076], [9.173, 4.518, 9.396], [0.15, 2.038, 11.005], [4.172, 0.146, 9.276], [2.371, 7.084, 11.764], [8.251, 4.488, 11.936], [9.964, 6.256, 11.284], [0.183, 3.648, 11.33], [4.111, 6.759, 16.56], [7.96, 9.428, 8.514], [1.422, 1.324, 11.677], [9.681, 8.837, 10.521], [6.523, 4.466, 6.023], [3.907, 4.44, 5.886], [3.986, 0.092, 6.131], [8.093, 9.083, 10.079], [1.427, 7.761, 6.057], [8.323, 10.082, 7.088], [6.894, 2.232, 12.29], [5.685, 4.58, 12.532], [5.176, 6.732, 6.124], [1.083, 5.178, 8.71], [6.45, 5.825, 8.241], [5.37, 0.556, 8.271], [7.145, 1.526, 19.36], [7.083, 8.049, 18.166], [7.077, 4.07, 21.738], [1.931, 7.899, 19.548], [5.322, 3.777, 17.642], [8.836, 5.679, 19.671], [7.078, 7.851, 23.117], [0.083, 6.604, 21.536], [3.578, 4.076, 21.748], [5.328, 5.187, 22.022], [3.576, 7.854, 23.123], [10.003, 8.393, 18.569], [5.328, -0.058, 22.03], [0.078, 4.075, 21.748], [8.828, 1.305, 23.51], [6.797, 5.322, 17.824], [1.827, 1.31, 23.517], [3.578, 2.606, 23.141], [5.328, 1.307, 23.508], [0.198, 6.821, 19.316], [6.847, 6.569, 19.477], [1.777, 0.272, 19.876], [1.828, 9.002, 23.554], [1.828, 3.754, 23.561], [8.776, 2.844, 19.518], [3.85, 8.012, 17.577], [8.824, 3.75, 23.559], [0.081, 9.329, 21.738], [3.57, 1.357, 21.554], [3.926, 5.513, 17.682], [1.826, 6.56, 23.501], [2.914, 6.449, 15.532], [7.076, 1.352, 21.552], [8.94, 3.41, 15.777], [3.413, 2.936, 17.817], [5.244, 5.399, 19.928], [1.204, 6.055, 17.53], [7.53, 6.98, 16.21], [1.78, 2.759, 19.706], [3.566, 6.605, 21.537], [0.002, 2.094, 16.086], [0.08, 7.852, 23.122], [5.33, 8.998, 23.549], [1.828, -0.052, 22.035], [7.078, 9.325, 21.731], [1.947, 5.366, 19.871], [5.391, 0.152, 19.953], [3.576, 9.329, 21.738], [3.512, 1.515, 19.407], [0.078, 2.605, 23.142], [5.386, 9.442, 18.376], [8.829, 6.555, 23.489], [0.012, 1.664, 19.501], [8.828, 5.186, 22.021], [1.827, 5.192, 22.026], [3.591, 6.8, 19.49], [5.35, 2.589, 19.363], [5.331, 3.752, 23.56], [6.897, 0.184, 17.793], [0.136, 0.796, 17.688], [5.326, 6.558, 23.488], [0.08, 1.357, 21.555], [7.078, 2.603, 23.138], [9.435, 0.752, 15.266], [8.827, 0.271, 19.839], [8.826, 8.995, 23.547], [5.497, 6.902, 15.848], [8.626, 4.198, 17.852], [8.829, -0.058, 22.031], [8.245, 8.757, 15.949], [7.076, 6.599, 21.534], [1.936, 4.15, 18.263], [6.674, 7.022, 12.525], [7.153, 1.84, 15.133], [9.125, 5.882, 16.862], [7.162, 2.767, 17.573], [3.93, 4.505, 11.479], [5.213, 3.345, 15.742], [0.113, 3.42, 17.84], [0.913, 8.13, 15.907], [9.363, 5.142, 14.876], [5.213, 7.957, 19.792], [0.74, 5.432, 14.935], [7.32, 7.772, 10.55], [1.633, 9.434, 17.729], [3.019, 4.077, 14.327], [7.729, 0.287, 13.516], [8.564, 9.492, 17.797], [9.008, 9.521, 14.348], [7.78, 6.118, 14.49]]}, "run_times": ["melt and quench of 2 cells with the learned potential PET-MAD, 64 runs (162 atoms): 2,331 to 4,431 s each on 4 vCPUs (AMD EPYC, Intel Xeon).", "r²SCAN relaxation, 128 runs (162 atoms): 132 to 919 s each on 16 vCPUs (AMD EPYC, Intel Xeon).", "HSE06 single point, 4 runs (162 atoms): 407 to 680 s each on 16 vCPUs (AMD EPYC, Intel Xeon)."]}